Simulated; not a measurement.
{"title": "A matched pair for the selective deposition of Ru: Ru(tmm)(CO)₃, with aniline as the inhibitor, on Mo(110) and on SiO₂", "precursor": "Ru(tmm)(CO)₃ [tricarbonyl(trimethylenemethane)ruthenium]", "inhibitor": "aniline", "co-reactant": "H₂ [hydrogen]", "series": ["Selective deposition: Ru(tmm)(CO)₃ [tricarbonyl(trimethylenemethane)ruthenium], after aniline, on two surfaces. The first is each member in turn, and the second is amorphous SiO₂ with 4.1 OH per nm²", "Selective deposition: each precursor, after aniline, on two surfaces. The first is bare Mo(110), and the second is amorphous SiO₂ with 4.1 OH per nm²", "Selective deposition: Ru(tmm)(CO)₃ [tricarbonyl(trimethylenemethane)ruthenium], after each inhibitor, on two surfaces. The first is bare Mo(110), and the second is amorphous SiO₂ with 4.1 OH per nm²"], "method": "Plane-wave PAW DFT, on periodic slabs. Learned potentials quenched any glass and proposed the poses and paths, and r²SCAN+rVV10 refined the lowest, so it gives the structures, bond lengths and charges. The other functionals' energies are single points on those structures, with hybrids only where the slab has a gap. A lower pose or path may exist, and only a few sorts of first reaction were searched. On a layer those were up to three sorts at what is left of the surface, and one attack on the inhibitor.", "known_errors": "Such calculations failed our test of whether they predict a measured selectivity. A kinetic rule, which we fixed beforehand, turned their energies into a call of growth on one surface, on the other, or with no selectivity. It was right for 22 of 50 published cases (44%), where always saying “no selectivity” is right for 25. Of the 25 selective cases it got 6 and had 3 backwards, and it called 9 of the other 25 selective. Where all the functionals agreed it was right for 19 of 38. On 24 further cases it got 11, as does that same guess. This tests the slabs, the energies and that rule together, and says nothing of any one energy's accuracy. The simpler comparisons of rates that are given here weren't tested themselves, and neither they nor the methods' agreement should be read as a forecast of whether or where a film grows. Each surface is one small, ideal patch, which is taken to stay as it is. A rate is that of the most reactive site that was found, however scarce, so a face with few such sites can seem as reactive as one with many. Steps, grain boundaries, dirt, later reactions, the precursor's decomposition in the gas and the growth of nuclei are left out, so a ratio of first steps' rates isn't a film's selectivity. This method's transition states missed our check against measurements: r²SCAN+rVV10 put 18 of 19, mostly of small molecules on silicon and metals, lower against the gas than experiments do, and was off by 0.38 eV on average (76% of their mean size, or 3.7 decades in a rate at 250 °C), and rev-vdW-DF2 by 0.30 eV (59%). A second check judged r²SCAN+rVV10's mean errors by pass marks that we fixed beforehand. Its measurements are mostly of small molecules, and its desorptions mostly of weakly bound ones, near 200 K. The 55 free-energy barriers to desorption from metals were 22% off, mostly too high, which passes, but is no better than guessing one value for all (rev-vdW-DF2 was 30% off, mostly too low, and misses). Without Au and Ag r²SCAN+rVV10's error is 32%, which would miss. The 31 on bare oxides and graphite were 18% off, which passes (rev-vdW-DF2 was 29% off, and misses). The 20 prefactors of desorption were 1.5 decades off, mostly too high, which only just passes, but is no better than guessing one value for all. The 16 free-energy barriers to a first reaction on metals were 26% off, mostly too low, which misses (rev-vdW-DF2 was 26% off, mostly too low, and misses). The 14 free-energy barriers to a layer's decomposition on metals were 51% off, mostly too high, which misses, and is no better than guessing one value for all (rev-vdW-DF2 was 50% off, and misses). The worst was four times too high, in a perfect layer that left its fragments no free site, and 3 more layers gave no value. The 10 chances that a precursor reacts at a collision were 4.2 decades off, too high in 8, which misses, and is no better than guessing one value for all (rev-vdW-DF2 was 4.0 decades off, too high in 8, and misses). About half of those references are our estimates from the dose that saturates a face, whereas the calculation is for its best site. The 12 chances that H₂ or CH₄ reacts at a collision with a metal were 1.6 decades off, too high in 12, which passes (rev-vdW-DF2 was 1.0 decades off, too high in 10, and passes). The 43 full layers' densities were 27% off, which misses. On metals the outcome was right for 42 of 43 molecules that react on heating, and 18 of 27 that leave whole, which misses. Another 5 of its slowest cases hadn't ended. No rate was checked for a precursor of Mo, Ru or Hf, on a native oxide, or for any precursor on a layer. The SiO₂ slab isn't in its lowest form. The values here count from the slab as it was prepared, unless they say otherwise.", "definitions": "Energies are electronic ones, in eV, with no zero-point term. A binding energy, a top and a reaction energy count from the surface and the molecule apart, and are negative where they lie lower. A reaction's top is its highest saddle, or what stands in for one, and its products may lie higher still. Its barrier is that top above the whole molecule's bound state, as it's given. No barrier was searched between that state and the gas or a path's start, so the desorption barrier is taken as the binding's size. A reaction's values are those of the site where its path was followed, and its product may lie lower at another. A table of the fastest reaction's rates takes each method's own fastest at each temperature. But on a layer each reaction's way in from the gas was followed too, and gives the top where it's the harder step. A layer's loss counts from the intact layer, with any co-reactant apart. It's that of one of the better-held molecules, so a weaker one may go sooner, and the last ones later. A method that has no value for it is given r²SCAN+rVV10's in the fates. Those and the uptakes are a freshly dosed layer's, before any co-reactant. A star marks what is bound to the surface, and ·H a molecule or ligand that has taken up a hydrogen.", "rates": {"about": "Rates are by transition-state theory, from each named method's energies on r²SCAN+rVV10's structures, with a value for each temperature. The spread is the range of the methods' logarithms. rev-vdW-DF2 and optB88-vdW are close kin, so their agreement shows little. Gases are ideal, with their translation, rigid rotation, symmetry number and spin. Calculated vibrations are r²SCAN+rVV10's harmonic ones, of the whole molecule and of the surface's light atoms that it engages. A small imaginary one counts as real, and any under 50 cm⁻¹ is raised to that. Estimated vibrations come from a rule of ours, which turns a gas's rigid motions into soft vibrations and is fitted to calculated ones, so their prefactors are only typical ones. On 919 calculated states, most of them outside that fit, it misses the free energy's thermal part by 12% on average (about 13-fold in a rate at 280 °C), and by far more with bulky ligands, so it's shifted to match a like calculated state where there is one. For a bulky precursor that is bonded or reacting on an insulator's layer, that shift instead comes from fits of ours to how tightly its structure is held, made on about 4,000 calculated states. With each face left out in turn, they miss those states' thermal part by 5% on average (about threefold in a rate at 250 °C). They're less sure in the most crowded states, and at a top that is no saddle. On a conductor's layer the same fits are used, and are less sure, since they were made on insulators. They're corrected there by half of their mean miss on the clean face, for that precursor or else for others. Every site is taken to cover 0.2 nm², to match the calculated one, to ignore its neighbours and to trap each molecule that strikes it while it's empty. Desorption follows from that by detailed balance. “At once” marks a constant over kT/h, about 10¹³ s⁻¹, where this theory fails and no spread is given. A reaction's rate is how fast an unreacted site is converted for good, if that were its only reaction. A product can fall back until its by-product leaves, or until a further step uses it up, which is assumed to take a second. Only the time that a site spends unreacted is counted, so a rate can exceed that step's. A layer's group that leaves as a molecule counts as lost only once it's in the gas. An H atom that splits off an arriving molecule on a metal is assumed not to return. The rate includes the wait for a molecule, so it can't exceed the collisions, and methods that all reach that limit may still differ on the barrier. Tunnelling, other conformers and a weakly bound molecule's free gliding are left out, so the spread isn't the whole error. These are single steps on an ideal face, and not rates of growth.", "celsius": [150, 250, 350], "pressures_Pa": {"precursor": 10, "inhibitor": 100, "co-reactant": 100}}, "surfaces": {"Mo(110)": {"is": "bare Mo(110)", "work_function_eV": {"r²SCAN+rVV10": 4.74}}, "SiO₂": {"is": "amorphous SiO₂ with 4.1 OH per nm²", "note": "This is one patch of 1.5 nm² of one glass, whose sites differ from each other and from other patches'. It has strained small rings, and hollows about 5 Å deep.", "its_form_here": "These are the values of another form of the surface, 0.02 eV below the prepared one in r²SCAN+rVV10, to which it relaxed once a molecule was taken off.", "slab's_band_edges_from_the_vacuum_eV": {"r²SCAN+rVV10": {"highest_filled": -7.92, "lowest_empty": -1.73}, "HSE06-D3(BJ)": {"highest_filled": -8.86, "lowest_empty": -1.55}}}}, "precursor_on_the_clean_surfaces": {"Mo(110)": {"doubts": ["Some of these results are doubtful; see the notes after them."], "whole_molecule": {"held_by": "4 bonds between its Ru and the face's Mo, 12 bonds between its C and the face's Mo and 3 bonds between its O and the face's Mo", "shortest_distances_Å": {"its Ru to the face's Mo": 2.58, "its C to the face's Mo": 2.08, "its O to the face's Mo": 2.05}, "its_most_stretched_bond": "Ru–C, by 74%", "bader_charge_of_the_bound_molecule_e": -3.07, "binding_energy_eV": {"r²SCAN+rVV10": -5.73, "rev-vdW-DF2": -5.14, "optB88-vdW": -4.86, "spread": "0.87 eV (15%)"}, "vibrations": "calculated", "desorption": {"log10_prefactor_per_second_at_250_C": 20.3, "log10_rate_constant_per_second": {"r²SCAN+rVV10": [-49.7, -36.3, -27.3], "rev-vdW-DF2": [-42.7, -30.7, -22.5], "optB88-vdW": [-39.4, -27.9, -20.2], "spread": [10.3, 8.4, 7.1]}}}, "fastest_reaction_by_r²SCAN+rVV10_at_250_C": {"equation": "Ru(tmm)(CO)₃ → C₇H₅O₃Ru* + H*, by C–H scission", "sort": "scission of one of its C–H bonds", "lengths_at_its_top_Å": {"C–H, parting": 1.61}, "bader_charge_of_the_gas's_atoms_at_its_end_e": -3.65, "reaction_energy_eV": {"r²SCAN+rVV10": -6.09, "rev-vdW-DF2": -5.43, "optB88-vdW": -5.11, "spread": "0.98 eV (16%)"}, "vibrations": "calculated and estimated", "log10_prefactor_per_second_at_250_C": 13.3}, "other_reactions": [{"equation": "Ru(tmm)(CO)₃ → Ru(tmm)(CO)₂* + CO*", "doubts": ["Some of these results are doubtful; see the notes after them."], "r²SCAN+rVV10": {"reaction_energy_eV": -5.9}, "notes_on_the_results": {"doubts": ["At 250 °C its product mostly falls back.", "Another proposed path, which might be lower, came to nothing in DFT.", "Its reaction energy is that of a lower form of the product, to which no way was calculated."]}}], "notes_on_the_results": {"doubts": ["The bound molecule has a bond far longer than in the gas (Ru–C, by 74%), so it's only loosely called whole. Its binding, and the barriers that count from it, are those of a molecule that has already opened or partly come apart."]}}, "SiO₂": {"cell": "1.45 nm², 101 atoms before the gas, 1×1 k-points and 540 eV", "whole_molecule": {"held_by": "1 hydrogen bond between its O and the face's H", "shortest_distances_Å": {"its O to the face's H": 2.04}, "bader_charge_of_the_bound_molecule_e": 0.04, "binding_energy_eV": {"r²SCAN+rVV10": -0.86, "rev-vdW-DF2": -0.73, "optB88-vdW": -1.06, "HSE06-D3(BJ)": -0.93, "ωB97M-V": -0.89, "spread": "0.33 eV (38%)"}, "vibrations": "calculated", "desorption": {"log10_prefactor_per_second_at_250_C": 17.6, "log10_rate_constant_per_second": {"r²SCAN+rVV10": [8.8, 10.5, 11.6], "rev-vdW-DF2": [10.3, 11.7, 12.7], "optB88-vdW": [6.3, 8.5, 9.9], "HSE06-D3(BJ)": [7.9, 9.8, 11.0], "ωB97M-V": [8.4, 10.2]}}}, "fastest_reaction_by_r²SCAN+rVV10_at_250_C": {"equation": "O–H* + Ru(tmm)(CO)₃ → O–Ru(CO)₃(tmm·H)*", "doubts": ["Some of these results are doubtful; see the notes after them."], "sort": "addition of the face's O–H to its tmm ligand and its Ru", "lengths_at_its_top_Å": {"O–H, parting": 1.51, "H–C, forming": 1.3, "Ru–O, forming": 3.41}, "bader_charge_of_the_gas's_atoms_at_its_end_e": 0.73, "reaction_energy_eV": {"r²SCAN+rVV10": -1.23, "rev-vdW-DF2": -1.05, "optB88-vdW": -1.39, "HSE06-D3(BJ)": -1.19, "ωB97M-V": -1.33, "spread": "0.34 eV (28%)"}, "vibrations": "calculated", "notes_on_the_results": {"doubts": ["By r²SCAN+rVV10 at 250 °C its product mostly falls back, so its rate rests on the assumed further step, and would be higher if that is quicker.", "Its reaction energy is that of a lower form of the product, to which no way was calculated."]}}, "other_reactions": [{"equation": "Ru(tmm)(CO)₃ → Ru(tmm)(CO)₂* + CO", "doubts": ["Some of these results are doubtful; see the notes after them."], "r²SCAN+rVV10": {"reaction_energy_with_the_by_product_in_the_gas_eV": 0.93}, "notes_on_the_results": {"doubts": ["Its saddle is very loose, or another motion's."]}}]}}, "inhibitor_on_the_clean_surfaces": {"Mo(110)": {"whole_molecule": {"held_by": "10 bonds between its C and the face's Mo and 1 bond between its N and the face's Mo", "shortest_distances_Å": {"its C to the face's Mo": 2.2, "its N to the face's Mo": 2.3}, "its_most_stretched_bond": "C–C, by 5%", "bader_charge_of_the_bound_molecule_e": -0.97, "binding_energy_eV": {"r²SCAN+rVV10": -3.47, "rev-vdW-DF2": -3.16, "optB88-vdW": -2.94, "spread": "0.53 eV (15%)"}, "vibrations": "calculated", "desorption": {"log10_prefactor_per_second_at_250_C": 19.2, "log10_rate_constant_per_second": {"r²SCAN+rVV10": [-22.3, -14.3, -9.0], "rev-vdW-DF2": [-18.6, -11.3, -6.4], "optB88-vdW": [-16.0, -9.2, -4.7], "spread": [6.3, 5.1, 4.3]}}}, "fastest_reaction_by_r²SCAN+rVV10_at_250_C": {"equation": "aniline → NHPh* + H*, by N–H scission", "doubts": ["Some of these results are doubtful; see the notes after them."], "sort": "scission of its N–H bond", "lengths_at_its_top_Å": {"N–H, parting": 1.4}, "bader_charge_of_the_gas's_atoms_at_its_end_e": -1.69, "reaction_energy_eV": {"r²SCAN+rVV10": -3.72, "rev-vdW-DF2": -3.34, "optB88-vdW": -3.16, "spread": "0.56 eV (15%)"}, "vibrations": "calculated", "log10_prefactor_per_second_at_250_C": 13.4, "notes_on_the_results": {"doubts": ["By r²SCAN+rVV10 at 250 °C its H could return within a second, so its rate holds only if that H is carried off.", "Its reaction energy is that of a lower form of the product, to which no way was calculated."]}}, "other_reactions": [{"equation": "aniline → C₆H₆N* + H*, by C–H scission", "r²SCAN+rVV10": {"reaction_energy_eV": -3.48}}]}, "SiO₂": {"cell": "1.45 nm², 101 atoms before the gas, 1×1 k-points and 540 eV", "whole_molecule": {"held_by": "1 hydrogen bond between its N and the face's H", "shortest_distances_Å": {"its N to the face's H": 1.73}, "bader_charge_of_the_bound_molecule_e": 0.11, "binding_energy_eV": {"r²SCAN+rVV10": -1.13, "rev-vdW-DF2": -1.03, "optB88-vdW": -1.3, "HSE06-D3(BJ)": -1.16, "ωB97M-V": -1.17, "spread": "0.27 eV (24%)"}, "vibrations": "calculated", "desorption": {"log10_prefactor_per_second_at_250_C": 17.4, "log10_rate_constant_per_second": {"r²SCAN+rVV10": [5.1, 7.5, 9.0], "rev-vdW-DF2": [6.3, 8.5, 9.9], "optB88-vdW": [3.1, 5.8, 7.7], "HSE06-D3(BJ)": [4.7, 7.2, 8.8], "ωB97M-V": [4.7, 7.1, 8.7], "spread": [3.2, 2.7, 2.2]}}}, "fastest_reaction_by_r²SCAN+rVV10_at_250_C": {"equation": "OH* + aniline → NHPh* + H₂O", "doubts": ["Some of these results are doubtful; see the notes after them."], "sort": "condensation of its N–H with the face's O–H group", "lengths_at_its_top_Å": {"N–H, parting": 1.34, "O–H, parting": 1.34, "Si–N, forming": 1.85, "H–O, forming": 1.18}, "desorption_barrier_of_the_by_product_eV": {"r²SCAN+rVV10": 0.5, "rev-vdW-DF2": 0.38, "optB88-vdW": 0.46, "HSE06-D3(BJ)": 0.39, "ωB97M-V": 0.47, "spread": "0.12 eV (24%)"}, "vibrations": "calculated", "log10_prefactor_per_second_at_250_C": 11.8, "notes_on_the_results": {"doubts": ["An approximate top stands in for its transition state, so its rate is rough.", "Its top is a saddle that a separate search of ours found, and wasn't converged again here."]}}, "other_reactions": [{"equation": "aniline → NHPh* + H*, by N–H scission, opening one of the face's Si–O bonds", "r²SCAN+rVV10": {"reaction_energy_eV": -0.46}, "notes_on_the_results": {"doubts": ["At 250 °C its product mostly falls back."]}}]}}, "inhibitor_layers": {"Mo(110)": {"form": "a layer of C₆H₆N from aniline, held by N–Mo and C–Mo bonds (aniline → C₆H₆N* + ½ H₂)", "molecules_in_the_cell": 4, "molecules_per_nm2": 2.6, "height_Å": 2.8, "bonds_to_the_face": {"N–Mo": {"for_each_molecule": 2.2, "mean_Å": 2.29}, "C–Mo": {"for_each_molecule": 9.5, "mean_Å": 2.43}}, "share_of_the_face_hidden_from_above": 0.93, "widest_opening_from_above_Å": 1.1, "widest_opening_with_one_missing_Å": 4.7, "energy_of_adding_the_first_eV": {"r²SCAN+rVV10": -3.3, "rev-vdW-DF2": -3.06, "optB88-vdW": -2.84, "spread": "0.46 eV (14%)"}, "loss_by_H₂": {"equation": "C₆H₆N* + H₂ → aniline + H*", "doubts": ["Some of these results are doubtful; see the notes after them."], "note": "In r²SCAN+rVV10 its top is crossed far faster than this, and the rate is set by the escape of what leaves.", "reaction_energy_with_the_by_product_adsorbed_eV": {"r²SCAN+rVV10": -0.27, "rev-vdW-DF2": -0.11, "optB88-vdW": -0.04, "spread": "0.23 eV (85%)"}, "reaction_energy_with_the_by_product_in_the_gas_eV": {"r²SCAN+rVV10": 2.42, "rev-vdW-DF2": 2.2, "optB88-vdW": 2.02, "spread": "0.40 eV (17%)"}, "the_same_with_the_product_settled_to_a_lower_form_which_the_rates_do_not_use_eV": {"r²SCAN+rVV10": 2.03, "rev-vdW-DF2": 1.83, "optB88-vdW": 1.66, "spread": "0.37 eV (18%)"}, "vibrations": "calculated", "notes_on_the_results": {"doubts": ["A stretch of its way has no located saddle, and a higher one may lie there.", "One of its bonds parts where no saddle was located, so its saddle is that of another stage.", "The layer is crowded, in that its weakest molecule gains 0.5 eV less than a lone one in r²SCAN+rVV10. Any one molecule's loss can relieve that, so a fast loss may only thin the layer."]}}}, "SiO₂": {"form": "a layer of C₆H₆N from aniline, held by N–Si bonds, in place of some of the face's OH (aniline + OH* → C₆H₆N* + H₂O)", "molecules_in_the_cell": 5, "molecules_per_nm2": 3.4, "height_Å": 3.9, "bonds_to_the_face": {"N–Si": {"mean_Å": 1.7}}, "hydrogen_bonds": {"the face's O–H to its N": {"for_each_molecule": 0.2, "mean_Å": 1.78}, "its N–H to the face's O": {"for_each_molecule": 0.2, "mean_Å": 2.17}}, "share_of_the_face_hidden_from_above": 0.81, "widest_opening_from_above_Å": 3.2, "widest_opening_with_one_missing_Å": 4.3, "energy_of_adding_the_first_eV": {"r²SCAN+rVV10": 0.11, "rev-vdW-DF2": 0.12, "optB88-vdW": -0.07, "HSE06-D3(BJ)": -0.05, "ωB97M-V": 0.0, "spread": "0.19 eV (173%)"}, "notes_on_the_results": {"doubts": ["By r²SCAN+rVV10 this form wouldn't be taken up in 100 s at 100 Pa and then stay for a second, between 100 and 300 °C, so the layer may not form.", "At 200 °C, with the inhibitor at 100 Pa and what it gives off at 0.1 Pa, this layer's free energy is about 0.4 eV a cell above that of a layer of 1 molecule, by r²SCAN+rVV10 and a lone molecule's thermal terms. So it would fill only with more of the inhibitor, or less of that gas."]}}}, "precursor_on_a_full_layer": {"Mo(110)": {"not_searched": ["No attack on the inhibitor was searched, since none of the usual sorts suits it and this precursor."], "whole_molecule": {"held_by": "no bond or hydrogen bond, going by distances", "shortest_distances_Å": {"its O to an inhibitor's H": 2.39}, "height_of_its_Ru_above_the_undisturbed_layer's_highest_heavy_atom_Å": 4.0, "bader_charge_of_the_bound_molecule_e": -0.03, "binding_energy_eV": {"r²SCAN+rVV10": -0.54, "rev-vdW-DF2": -0.43, "optB88-vdW": -0.6, "spread": "0.17 eV (31%)"}, "vibrations": "estimated", "desorption": {"log10_rate_constant_per_second": {"r²SCAN+rVV10": [12.4, "at once", "at once"], "rev-vdW-DF2": ["at once", "at once", "at once"], "optB88-vdW": [11.7, 12.8, "at once"]}}}, "other_reactions": [{"equation": "Ru(tmm)(CO)₃ → C₇H₅O₃Ru* + H*, by C–H scission", "doubts": ["Some of these results are doubtful; see the notes after them."], "r²SCAN+rVV10": {"reaction_energy_eV": 1.05}, "notes_on_the_results": {"doubts": ["The search moved inhibitors by up to 2.3 Å across the face, and the energies include that. No barrier to those moves was calculated, so the layer may block more than this shows."]}}]}, "SiO₂": "It wasn't calculated, since this layer isn't shown to stay at any of these temperatures, by any of the methods."}, "precursor_on_a_layer_with_one_molecule_missing": {"Mo(110)": {"doubts": ["Some of these results are doubtful; see the notes after them."], "not_searched": ["No further reaction was searched, since in the learned potential the precursor reacts freely with the face itself."], "whole_molecule": {"held_by": "bonding of its C to the face's Mo, bonding of its O to the face's Mo, bonding of its Ru to the face's Mo and hydrogen bonding of its O to an inhibitor's H", "shortest_distances_Å": {"its C to the face's Mo": 2.13}, "height_of_its_Ru_above_the_undisturbed_layer's_highest_heavy_atom_Å": 0.1, "bader_charge_of_the_bound_molecule_e": -3.12, "binding_energy_eV": {"r²SCAN+rVV10": -5.31, "rev-vdW-DF2": -4.75, "optB88-vdW": -4.54, "spread": "0.77 eV (15%)"}, "vibrations": "estimated", "desorption": {"log10_prefactor_per_second_at_250_C": 20.7, "log10_rate_constant_per_second": {"r²SCAN+rVV10": [-42.5, -30.4, -22.2], "rev-vdW-DF2": [-35.8, -25.0, -17.7], "optB88-vdW": [-33.4, -23.0, -16.0], "spread": [9.1, 7.4, 6.2]}}}, "notes_on_the_results": {"doubts": ["It counts as whole here, but has taken so much charge from the surface that it has all but reacted."]}}, "SiO₂": "It wasn't calculated, since this layer isn't shown to stay at any of these temperatures, by any of the methods."}, "comparison": {"about": "These are calculated steps on ideal slabs, and no forecast of whether or where a film grows, even where the methods agree. A rule that we built on such steps called 22 of 50 published cases of selective deposition rightly (44%), where always saying “no selectivity” gets 25. What follows comes from the same states as the rates above. The precursor's uptake is how often an empty site gains it for at least a second. Where the bound molecule stays that long, every collision is assumed to count, less any that a calculated saddle before that state turns back. Otherwise it's the collisions times the chance of its likeliest reaction that leaves its central atom there. It has a range where a product can fall back or carry that atom off, or where the whole molecule, if it ignored its neighbours, would fill most sites but leaves within a second, as the further step that uses that state up takes a second or no time. Where r²SCAN+rVV10 has a by-product leave within that second, its calculated exit is the further step, and gives no range. By our own criterion the inhibitor stays where a lone molecule takes the layer's form within 100 s at 100 Pa, and then can't return to the gas within a second. A form that loses an H to a metal, or an acidic one to a bare metallic nitride's N or a metal's adsorbed O (whose hop to the metal is assumed), stays instead unless it's over 0.2 eV uphill in free energy, with that H adsorbed or gone as H₂ at 0.1 Pa, and always where we lack the H's energy. The layer is then taken to be complete, unless heat removes one of its molecules, or takes one over the top of a scission on a metal (other than a β hydrogen's), within a second, which may only thin it, and the precursor then has no rate. Nor has it where a form that wouldn't last crosses such a top, or loses one of two fragments other than H, sooner than it returns to the gas. Otherwise, where no form stays the surface is taken to be clean, though a few molecules may still break there, and where only another form does, whose layer wasn't calculated, the precursor has no rate. A layer is full by our own cut-off on what a further molecule gains, and a missing molecule's site is as it was before the inhibitor came. Further bonds, cross-links and reactions of a molecule's leftover ligands are left out, and only a few sorts of loss were searched. A form that has given off a by-product is assumed not to return, though on a hydroxylated oxide it might, by taking a neighbouring OH's proton.", "the_inhibitor's_fate": {"Mo(110)": {"note": "These leave out its decomposition, which has no calculated rate.", "r²SCAN+rVV10": ["stays unless it decomposes", "stays unless it decomposes", "stays unless it decomposes"], "rev-vdW-DF2": ["stays unless it decomposes", "stays unless it decomposes", "stays unless it decomposes"], "optB88-vdW": ["stays unless it decomposes", "stays unless it decomposes", "stays unless it decomposes"]}, "SiO₂": {"r²SCAN+rVV10": ["reacts too slowly to stay", "reacts too slowly to stay", "reacts too slowly to stay"], "rev-vdW-DF2": ["reacts too slowly to stay", "reacts too slowly to stay", "reacts too slowly to stay"], "optB88-vdW": ["reacts too slowly to stay", "reacts too slowly to stay", "reacts too slowly to stay"], "HSE06-D3(BJ)": ["reacts too slowly to stay", "reacts too slowly to stay", "reacts too slowly to stay"], "ωB97M-V": ["reacts too slowly to stay", "reacts too slowly to stay", "reacts too slowly to stay"]}}, "log10_of_the_precursor's_uptake_on_Mo(110)_over_that_on_SiO₂": {"without the inhibitor": {"r²SCAN+rVV10": [7.6, 8.0, "7.0 to 9.6"], "rev-vdW-DF2": [8.5, "7.9 to 9.6", "7.5 to 11.0"], "optB88-vdW": [4.5, "4.7 to 6.4", "4.8 to 8.3"], "spread": [4.0, 3.3, 2.7]}}, "at_250_C": {"the inhibitor": "By r²SCAN+rVV10, on Mo(110) the inhibitor stays unless it decomposes, and on SiO₂ it reacts too slowly to stay. On Mo(110) no rate is given for the layer's loss by heat. On SiO₂ the inhibitor would react in about 10^4.9 s, so a longer dose or a slightly lower barrier would leave some of it. On SiO₂ the inhibitor's own barrier is rough, as its top is no saddle.", "without the inhibitor": "By r²SCAN+rVV10, on Mo(110) the precursor binds by 5.7 eV and stays, and is assumed to be taken up at every collision, which is an upper limit, as any barrier on its way in is left out. On Mo(110) its bound state already has a bond far longer than in the gas, and so is partly reacted. On SiO₂ the precursor is taken up by reacting (O–H* + Ru(tmm)(CO)₃ → O–Ru(CO)₃(tmm·H)*), at about 10^-4 s⁻¹. Its calculated uptake is at least tenfold faster on Mo(110) by all 3 methods."}}, "run_times": {"about": "Measured hours of all the calculations that this pair draws on, most of which other records share. A card is a GPU.", "programs": ["dft", "dft", "PET-MAD-S 1.6.0", "simple-dftd3 1.7"], "r²SCAN+rVV10": {"core_hours": 1279.29, "card_hours": 0.94}, "rev-vdW-DF2": {"core_hours": 148.84}, "optB88-vdW": {"core_hours": 156.52}, "HSE06-D3(BJ)": {"core_hours": 3.92, "card_hours": 0.13}, "ωB97M-V": {"core_hours": 11.46, "card_hours": 0.27}, "searches, and other runs": {"core_hours": 415.13, "card_hours": 0.27}}}